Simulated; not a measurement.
{"formula": "Ce2Co12P7", "space_group": "P-6", "property": "magnetic ground state among collinear orders", "method": {"name": "r²SCAN", "program": "dft", "known_error": "On metals of V to Ni other than oxides and halides in our tests, it told rightly whether a magnet has a net moment or is an antiferromagnet in 82 of 96, made strong magnets' net moments 14% too large on average, and gave moments to 13 of 22 that have no magnetic order. Its competing phases and elements may have used any of our builds. Put on one zero, their energies agreed within 0.13 meV per atom in nine of ten, but about one magnetic run in fifty ended in another state."}, "notes": ["The moments are spins alone, and a site's is that within a sphere whose radius is about 0.4 of its atom's shortest bond.", "A label such as Ce1 counts that element's sites, in the structure's order.", "The polarisation is averaged over about 0.1 eV.", "Moments that are too large can reverse the polarisation's sign, as they do in iron.", "r²SCAN leaves the 4f electron of trivalent Ce at the Fermi level, which can make an insulator a metal. A partly filled 4f shell has several states in r²SCAN, and a calculation can end in one that is up to 0.1 eV per atom above the lowest. r²SCAN puts the magnetic metals Cr, Fe and Co too low in energy beside many of their compounds, so one that has been made can seem unstable, most of all where that element is among its competing phases.", "In our tests r²SCAN made most magnetic metals' net moments too large, a few by over half. A weak moment can be several times too large, and even a large one may not be real."], "caution": "Some of these results are doubtful; see the notes after them.", "structure": {"cell": {"a": 8.971, "c": 3.64}, "sites": [["Ce", "1a", 0, 0, 0], ["Ce", "1d", "1/3", "2/3", 0.5], ["Co", "3j", 0.1017, 0.3947, 0], ["Co", "3j", 0.3962, 0.211, 0], ["Co", "3k", 0.0453, 0.7661, 0.5], ["Co", "3k", 0.539, 0.1003, 0.5], ["P", "1e", "2/3", "1/3", 0], ["P", "3j", 0.0688, 0.6297, 0], ["P", "3k", 0.2674, 0.0386, 0.5]], "relaxed_in": "r²SCAN", "starting_structure": "a calculated one from the Materials Project"}, "values": {"magnetic_order": "ferromagnetic", "kind_of_order_is_decided_in_this_method": true, "net_moment_μB_per_formula_unit": 7.22, "magnetisation_T": 0.33, "site_moments_μB": {"Ce1": -0.25, "Ce2": -0.22, "Co1": 0.66, "Co2": 0.4, "Co3": 0.49, "Co4": 1.33, "P1": -0.04}, "spin_polarisation_at_fermi_level_percent": 52, "list_of_orders": [{"order": "parallel spins", "energy_meV_per_magnetic_atom": 0}, {"order": "spins opposed in none of the Co3–Co4 pairs at 2.55 Å and half of the Co1–Co3 pairs at 2.65 Å (0.2 to 1.5 μB on only 8/9 of the Co)", "energy_meV_per_magnetic_atom": 17.7}, {"order": "spins opposed in none of the Co3–Co4 pairs at 2.55 Å and half of the Co1–Co3 pairs at 2.65 Å (0.3 to 1.5 μB on only 8/9 of the Co)", "energy_meV_per_magnetic_atom": 17.7}, {"order": "spins opposed in all of the Co3–Co4 pairs at 2.55 Å (0.3 to 1.5 μB on only 2/3 of the Co)", "energy_meV_per_magnetic_atom": 73}]}, "ground_state": {"method": "r²SCAN", "program": "dft", "energy_above_hull_meV_per_atom": 2}, "notes_on_the_results": {"notes": ["By their coarse meshes of k-points, the list's energies can be several meV off.", "This is the lowest state found from 15 collinear starts. The list's distances and energies, per magnetic atom, are from rougher runs with fewer k-points, on the structure relaxed from parallel spins. With the two compared states relaxed and with the full k-points, the best other state lies 15.5 meV per magnetic atom higher. The list leaves out the state without moments, which lies at +202. The atoms that count as magnetic here are half of the Co.", "The minority spin has a gap of 0.22 eV, with the Fermi level within 0.05 eV of its lower edge."]}}